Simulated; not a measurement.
{"formula": "CsK2PuCl6", "space_group": "R3", "property": "band gap", "method": {"name": "HSE06, without phonons or spin–orbit coupling", "program": "dft", "known_error": "We have no test on such magnets, and in our tests on four magnetic dioxides of actinides HSE06 missed the measured gap by 0.3 eV on average."}, "notes": ["Spin–orbit coupling, which is left out, splits a partly filled f shell, and may change this gap markedly.", "Coordinates of k are in the reciprocal axes of the conventional cell.", "The remaining notes are on the crystal's structure and ground state.", "A partly filled 5f shell has several states in r²SCAN, and a calculation can end in one that is up to 0.1 eV per atom above the lowest, with another gap and another ranking of the magnetic orders.", "r²SCAN puts the filled 5f levels of plutonium too high and the empty ones too low, so the real gap may be much wider than r²SCAN's, as it was by 1.5 to 2 eV in our tests of three dioxides.", "r²SCAN+rVV10 can choose the wrong magnetic order, or give one to a crystal that really has none."], "caution": "The crystal's structure or ground state is in some doubt; see the notes after the results.", "values": {"band_gap_eV": 3.77, "gap_type": "direct", "valence_top_at": "zone-boundary point k = (0, 0.5, 1)", "conduction_bottom_at": "zone-boundary point k = (0, 0.5, 1)", "least_direct_gap_eV": 3.77, "band_gap_with_spin_orbit_eV": null}, "structure": {"cell": {"a": 7.789, "c": 20.241}, "sites": [["Cs", "3a", 0, 0, 0], ["K", "3a", 0, 0, 0.2069], ["K", "3a", 0, 0, 0.7271], ["Pu", "3a", 0, 0, 0.5224], ["Cl", "9b", 0.0446, 0.3551, 0.119], ["Cl", "9b", 0.0898, 0.7099, 0.2763]], "relaxed_in": "r²SCAN+rVV10", "starting_structure": "a calculated one from the Alexandria database"}, "ground_state": {"method": "r²SCAN+rVV10", "program": "dft", "energy_above_hull_meV_per_atom": 65, "band_gap_eV": 1.14, "band_gap_with_spin_orbit_eV": 0.99, "magnetic_order": "ferromagnetic", "kind_of_order_is_decided_in_this_method": false}, "notes_on_the_results": {"notes": ["Both edges belong to the majority spin.", "The valence bands are as high at the zone-boundary point k = (0.5, 0, 0.5), to within 0.01 eV.", "HSE06 with spin–orbit coupling isn't set up here for magnets. The change that the coupling makes in r²SCAN+rVV10 would leave a gap of 3.61 eV, but what it does to this partly filled shell there needn't hold in HSE06.", "The remaining notes are on the crystal's structure and ground state.", "The ground state's moments on plutonium are the spins alone, without the orbital moments that spin–orbit coupling brings. The real moments on plutonium, and their order, may be quite different, or they may vanish.", "The magnetic order is undecided, since the lowest states are too close to rank with confidence.", "A distortion to a lower symmetry strains the crystal by up to 0.5% and shifts atoms by up to 0.05 Å, which is averaged out in the structure that is given."]}, "run_times": {"this_property": ["HSE06 single point with band energies, 2 runs (10 atoms, 3×3×3 k-mesh, bands at 8 k-points, spin-polarised): 5.5 to 10 min each on 16 vCPUs.", "PBEsol+U single point, 2 runs (10 atoms, 8 k-points, spin-polarised): 20 to 45 s each on 4 vCPUs (Intel Xeon).", "PBEsol+U search for the lowest filling of the orbitals (10 atoms, 8 k-points, spin-polarised, light settings): 53 s on 4 vCPUs (Intel Xeon).", "Together these used 4.4 vCPU-hours."]}}